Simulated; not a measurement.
{"pair": "V–Co", "atomic_numbers": [23, 27], "series": ["Short-range repulsion between V and another atom", "Short-range repulsion between Co and another atom"], "about": "The energy of two neutral atoms as they're pushed together, over that of the separate atoms in the same method. It sets how an ion scatters and slows in plasma etching, sputtering and implantation. Each value is that of the lowest electronic state found with the nuclei at rest. A real collision can be too fast to stay in that state, and can eject electrons, and in a solid the neighbours change the last few eV.", "method": "All-electron calculations in PySCF, spin-unrestricted, with scalar relativity (spin-free X2C), Gaussian nuclei, density fitting and no spin–orbit coupling. The basis is Dyall's uncontracted all-electron triple-zeta one, to which we added even-tempered diffuse functions, and d and f functions in its gaps. It has no counterpoise correction. Of the functionals, r²SCAN is the main one, and only ωB97M-V has a term for dispersion.", "search": "At each distance r²SCAN searched the spins and the numbers of filled σ, π, δ and φ orbitals, in the like double-zeta basis, with real orbitals and the symmetry C2v. It moved one electron at a time, tried the neighbouring distances' configurations and orbitals, and tried opposite spins on the two atoms. The other methods ranked up to twelve of its configurations within 2 eV of its lowest, in that basis. Its own lowest few and each of theirs were then run in the triple-zeta basis, where each method gives its lowest. They all start from r²SCAN's orbitals, so they can miss a state that it puts higher or lacks, as where Hartree–Fock would part the two spins further, or slide into another of the same symmetry. No solution's stability was tested, so one may be a saddle point, and too high. For each free atom, up to eight within 2 eV were run in every method. A d-block atom was also run from every high-spin filling of its s and d orbitals, and of their hybrids. Under about 100 eV, Hartree–Fock then made a like search of its own for the pair, and gives the lower of its two results. MP2 and CCSD(T) weren't run on that search's states.", "correlated_methods": "CCSD(T) is unrestricted MP2 in the triple-zeta basis, plus the difference between CCSD(T) and MP2 in the double-zeta one, without its highest empty orbitals. For the pair it's the lowest over the configurations that are lowest in r²SCAN, ωB97M-V or MP2. A run with an amplitude over 0.6 has broken down, and isn't counted, for the pair or for an atom. CCSD(T) also needs the same Hartree–Fock determinant in both bases. So under 100 eV it isn't given where a jump in the difference between their MP2 correlation energies suggests otherwise, as at about 0.2% of points. MP2 and CCSD(T) correlate the outer 30 of the 50 electrons, and are given only at distances where a gap still lies between those and the rest. In MP2 tests of four heavy pairs that freeze shallow shells, that raised the repulsion by up to 4% at 20 to 110 eV, and by up to 16% at a few eV.", "formulas": "ZBL, Kr–C and Molière aren't calculations of this pair. They're the general screened Coulomb formulas that simulators of sputtering and implantation use, with the last two on Firsov's screening length, as in SDTrimSP's manual (Mutzke et al., report IPP 2019-02).", "numerical_checks": "A sample of 89 pairs was searched again, about twice as widely. Atoms with open d shells are the hardest to search, and there is one such atom in 39 of those pairs, and two in 14. Of the sample's 1845 distances, the second search was over 0.05 eV lower at 5 (at worst by 0.08 eV, for Mg–La at 2.2 Å, or 4% of its energy of 2.11 eV), and the first at 4 (at worst by 0.12 eV, for Br–Zr at 2 Å, or 7.1% of its energy of -1.67 eV). At 24 test geometries of 12 pairs, a much finer grid, exact integrals on the same density, and dropping fewer nearly dependent functions each moved r²SCAN's repulsion by at most 0.004 eV, and at most 0.7%.", "lab_check": "This sort of pair hasn't been checked against measurements, which we have only for pairs of noble gases. Pairs of noble gases missed our check against 26 curves of 14 pairs, which were fitted to the scattering of fast beams between 1954 and 1974, and mostly come from one review (Leonas, Sov. Phys. Usp. 15, 266 (1973)). At the middles of those curves, from 0.4 to 78 eV, r²SCAN's closest approach is off by a mean 5.4% (the mark was 5%, the signed mean is +3.7% and the worst 13%), CCSD(T)'s by 5.4% and the ZBL formula's by 9.7%. In its changes between pairs, of a mean 0.61 Å, r²SCAN is off by 21% (the mark was a third), with the right sign in 219 of the 222 over 0.1 Å.", "doubts": ["CCSD(T) puts the free V atom's configuration that is lowest in r²SCAN 0.3 eV over another. So the two methods' curves end in unlike atoms, and r²SCAN's last few eV are less sure, as are the formulas' errors against them.", "CCSD(T) puts the free Co atom's configuration that is lowest in r²SCAN 0.6 eV over another. So the two methods' curves end in unlike atoms, and r²SCAN's last few eV are less sure, as are the formulas' errors against them.", "Some of these results are doubtful; see the notes after them."], "free_atoms_in_r²SCAN": {"V": {"spin": 5, "highest_filled_level_eV": -2.8, "spin_in_other_methods": {"ωB97M-V": 3, "Hartree–Fock": 3, "CCSD(T)": 3}}, "Co": {"spin": 3, "highest_filled_level_eV": -4.22}}, "energies_eV": [{"distance_Å": 0.2, "r²SCAN": 11396.7, "LDA": 11373.7, "PBE0": 11391.7, "ωB97M-V": 11397.0, "Hartree–Fock": 11408.6, "ZBL": 11222.1, "Kr–C": 11261.6, "Molière": 10922.9}, {"distance_Å": 0.25, "r²SCAN": 6921.9, "LDA": 6904.5, "PBE0": 6917.9, "ωB97M-V": 6922.0, "Hartree–Fock": 6927.2, "MP2": 6924.9, "CCSD(T)": 6925.0, "ZBL": 6935.0, "Kr–C": 7039.6, "Molière": 6965.9}, {"distance_Å": 0.3, "r²SCAN": 4431.5, "LDA": 4417.2, "PBE0": 4428.4, "ωB97M-V": 4431.7, "Hartree–Fock": 4434.8, "MP2": 4432.9, "CCSD(T)": 4432.8, "ZBL": 4535.0, "Kr–C": 4655.9, "Molière": 4743.2}, {"distance_Å": 0.35, "r²SCAN": 2991.5, "LDA": 2979.0, "PBE0": 2989.2, "ωB97M-V": 2992.0, "Hartree–Fock": 2995.4, "MP2": 2993.1, "CCSD(T)": 2993.0, "ZBL": 3092.6, "Kr–C": 3204.7, "Molière": 3381.1}, {"distance_Å": 0.4, "r²SCAN": 2115.1, "LDA": 2104.5, "PBE0": 2113.4, "ωB97M-V": 2115.7, "Hartree–Fock": 2120.2, "MP2": 2116.4, "CCSD(T)": 2117.0, "ZBL": 2179.3, "Kr–C": 2273.5, "Molière": 2490.6}, {"distance_Å": 0.45, "r²SCAN": 1534.2, "LDA": 1525.5, "PBE0": 1533.4, "ωB97M-V": 1535.4, "Hartree–Fock": 1540.9, "MP2": 1535.7, "CCSD(T)": 1536.6, "ZBL": 1576.8, "Kr–C": 1652.2, "Molière": 1879.1}, {"distance_Å": 0.5, "r²SCAN": 1077.0, "LDA": 1069.7, "PBE0": 1075.9, "ωB97M-V": 1077.9, "Hartree–Fock": 1081.5, "MP2": 1076.8, "CCSD(T)": 1078.1, "ZBL": 1165.9, "Kr–C": 1224.8, "Molière": 1443.2}, {"distance_Å": 0.6, "r²SCAN": 540.4, "LDA": 535.3, "PBE0": 539.9, "ωB97M-V": 541.4, "Hartree–Fock": 544.2, "MP2": 539.3, "CCSD(T)": 540.9, "ZBL": 671.1, "Kr–C": 706.3, "Molière": 884.2}, {"distance_Å": 0.7, "r²SCAN": 288.5, "LDA": 284.5, "PBE0": 288.4, "ωB97M-V": 289.6, "Hartree–Fock": 293.5, "MP2": 286.9, "CCSD(T)": 289.1, "ZBL": 406.9, "Kr–C": 428.5, "Molière": 560.6}, {"distance_Å": 0.8, "r²SCAN": 162.9, "LDA": 159.4, "PBE0": 163.2, "ωB97M-V": 164.1, "Hartree–Fock": 169.7, "MP2": 160.5, "CCSD(T)": 163.7, "ZBL": 256.4, "Kr–C": 270.1, "Molière": 363.8}, {"distance_Å": 0.9, "r²SCAN": 94.18, "LDA": 90.72, "PBE0": 94.67, "ωB97M-V": 95.42, "Hartree–Fock": 102.3, "MP2": 91.18, "CCSD(T)": 95.2, "ZBL": 166.4, "Kr–C": 175.5, "Molière": 240.1}, {"distance_Å": 1.0, "r²SCAN": 53.7, "LDA": 50.31, "PBE0": 54.47, "ωB97M-V": 55.08, "Hartree–Fock": 63.25, "MP2": 49.94, "CCSD(T)": 54.69, "ZBL": 110.7, "Kr–C": 116.6, "Molière": 160.5}, {"distance_Å": 1.1, "r²SCAN": 29.46, "LDA": 25.86, "PBE0": 30.47, "ωB97M-V": 30.98, "Hartree–Fock": 40.08, "MP2": 24.5, "CCSD(T)": 30.36, "ZBL": 75.11, "Kr–C": 78.9, "Molière": 108.4}, {"distance_Å": 1.2, "r²SCAN": 15.03, "LDA": 11.42, "PBE0": 16.14, "ωB97M-V": 16.66, "Hartree–Fock": 26.07, "MP2": 9.339, "ZBL": 51.9, "Kr–C": 54.15, "Molière": 73.83}, {"distance_Å": 1.3, "r²SCAN": 6.864, "LDA": 3.286, "PBE0": 8.005, "ωB97M-V": 8.52, "Hartree–Fock": 18.17, "MP2": 1.498, "CCSD(T)": 7.742, "ZBL": 36.43, "Kr–C": 37.57, "Molière": 50.63}, {"distance_Å": 1.4, "r²SCAN": 2.448, "LDA": -1.078, "PBE0": 3.646, "ωB97M-V": 4.143, "Hartree–Fock": 13.58, "MP2": -3.577, "CCSD(T)": 3.382, "ZBL": 25.95, "Kr–C": 26.3, "Molière": 34.93}, {"distance_Å": 1.5, "r²SCAN": 0.185, "LDA": -3.275, "PBE0": 1.433, "ωB97M-V": 1.923, "Hartree–Fock": 10.56, "MP2": -5.819, "CCSD(T)": 1.037, "ZBL": 18.73, "Kr–C": 18.55, "Molière": 24.22}, {"distance_Å": 1.6, "r²SCAN": -0.881, "LDA": -4.259, "PBE0": 0.386, "ωB97M-V": 0.877, "Hartree–Fock": 8.113, "MP2": -9.698, "CCSD(T)": -0.275, "ZBL": 13.69, "Kr–C": 13.16, "Molière": 16.87}, {"distance_Å": 1.8, "r²SCAN": -1.54, "LDA": -4.533, "PBE0": -0.293, "ωB97M-V": 0.152, "Hartree–Fock": 4.784, "MP2": -5.382, "ZBL": 7.566, "Kr–C": 6.716, "Molière": 8.28}], "closest_approach": {"about": "The turning point of a head-on collision with that energy in the centre-of-mass frame, by interpolating each method's energies.", "values": [{"energy_eV": 1, "distance_Å": {"r²SCAN": 1.455, "LDA": 1.344, "PBE0": 1.532, "ωB97M-V": 1.584, "MP2": 1.308, "CCSD(T)": 1.502, "ZBL": 2.588, "Kr–C": 2.388, "Molière": 2.413}, "formulas'_errors_in_%_of_r²SCAN's_distance": {"ZBL": 77.9, "Kr–C": 64.1, "Molière": 65.8}, "of_the_methods_but_Hartree–Fock": {"spread_in_%_of_r²SCAN's_distance": 18.9, "against_ZBL": "all stop the atoms closer together"}}, {"energy_eV": 3, "distance_Å": {"r²SCAN": 1.383, "LDA": 1.305, "PBE0": 1.423, "ωB97M-V": 1.443, "MP2": 1.277, "CCSD(T)": 1.413, "ZBL": 2.141, "Kr–C": 2.045, "Molière": 2.091}, "formulas'_errors_in_%_of_r²SCAN's_distance": {"ZBL": 54.8, "Kr–C": 47.9, "Molière": 51.2}, "of_the_methods_but_Hartree–Fock": {"spread_in_%_of_r²SCAN's_distance": 12.0, "against_ZBL": "all stop the atoms closer together"}}, {"energy_eV": 10, "distance_Å": {"r²SCAN": 1.254, "LDA": 1.214, "PBE0": 1.269, "ωB97M-V": 1.277, "Hartree–Fock": 1.521, "MP2": 1.194, "CCSD(T)": 1.265, "ZBL": 1.704, "Kr–C": 1.681, "Molière": 1.747}, "formulas'_errors_in_%_of_r²SCAN's_distance": {"ZBL": 35.9, "Kr–C": 34.0, "Molière": 39.3}, "of_the_methods_but_Hartree–Fock": {"spread_in_%_of_r²SCAN's_distance": 6.6, "against_ZBL": "all stop the atoms closer together"}}, {"energy_eV": 30, "distance_Å": {"r²SCAN": 1.097, "LDA": 1.079, "PBE0": 1.103, "ωB97M-V": 1.105, "Hartree–Fock": 1.166, "MP2": 1.074, "CCSD(T)": 1.102, "ZBL": 1.357, "Kr–C": 1.363, "Molière": 1.441}, "formulas'_errors_in_%_of_r²SCAN's_distance": {"ZBL": 23.7, "Kr–C": 24.2, "Molière": 31.4}, "of_the_methods_but_Hartree–Fock": {"spread_in_%_of_r²SCAN's_distance": 2.9, "against_ZBL": "all stop the atoms closer together"}}, {"energy_eV": 100, "distance_Å": {"r²SCAN": 0.889, "LDA": 0.883, "PBE0": 0.89, "ωB97M-V": 0.891, "Hartree–Fock": 0.905, "MP2": 0.884, "CCSD(T)": 0.891, "ZBL": 1.026, "Kr–C": 1.039, "Molière": 1.121}, "formulas'_errors_in_%_of_r²SCAN's_distance": {"ZBL": 15.4, "Kr–C": 16.8, "Molière": 26.1}, "of_the_methods_but_Hartree–Fock": {"spread_in_%_of_r²SCAN's_distance": 1.0, "against_ZBL": "all stop the atoms closer together"}}, {"energy_eV": 300, "distance_Å": {"r²SCAN": 0.693, "LDA": 0.691, "PBE0": 0.693, "ωB97M-V": 0.694, "Hartree–Fock": 0.696, "MP2": 0.693, "CCSD(T)": 0.694, "ZBL": 0.765, "Kr–C": 0.777, "Molière": 0.846}, "formulas'_errors_in_%_of_r²SCAN's_distance": {"ZBL": 10.3, "Kr–C": 12.0, "Molière": 22.0}, "of_the_methods_but_Hartree–Fock": {"spread_in_%_of_r²SCAN's_distance": 0.4, "against_ZBL": "all stop the atoms closer together"}}, {"energy_eV": 1000, "distance_Å": {"r²SCAN": 0.51, "LDA": 0.509, "PBE0": 0.51, "ωB97M-V": 0.511, "Hartree–Fock": 0.511, "MP2": 0.51, "CCSD(T)": 0.511, "ZBL": 0.527, "Kr–C": 0.536, "Molière": 0.574}, "formulas'_errors_in_%_of_r²SCAN's_distance": {"ZBL": 3.2, "Kr–C": 4.9, "Molière": 12.5}, "of_the_methods_but_Hartree–Fock": {"spread_in_%_of_r²SCAN's_distance": 0.2, "against_ZBL": "all stop the atoms closer together"}}, {"energy_eV": 3000, "distance_Å": {"r²SCAN": 0.3496, "LDA": 0.349, "PBE0": 0.3495, "ωB97M-V": 0.3496, "Hartree–Fock": 0.3498, "MP2": 0.3497, "CCSD(T)": 0.3497, "ZBL": 0.3542, "Kr–C": 0.3593, "Molière": 0.369}, "formulas'_errors_in_%_of_r²SCAN's_distance": {"ZBL": 1.3, "Kr–C": 2.8, "Molière": 5.6}, "of_the_methods_but_Hartree–Fock": {"spread_in_%_of_r²SCAN's_distance": 0.2, "against_ZBL": "all stop the atoms closer together"}}]}, "momentum_transfer_cross_section": {"about": "The classical scattering integral of 1 − cos θ over the impact area, at that energy in the centre-of-mass frame, by our own quadrature. A calculated curve counts only where it's positive, so the pair's attraction is left out. The nuclear stopping is the energy that the moving atom loses to one at rest, integrated over the impact area, and so is that area times half its loss in a head-on collision. It's for the elements' mean masses, and leaves out electronic stopping.", "values": [{"energy_eV": 100, "area_Å²": {"r²SCAN": 2.87, "LDA": 2.83, "PBE0": 2.87, "ωB97M-V": 2.88, "MP2": 2.83, "CCSD(T)": 2.88, "ZBL": 3.93, "Kr–C": 4.03, "Molière": 4.63}, "formulas'_errors_in_%_of_r²SCAN's_area": {"ZBL": 36.9, "Kr–C": 40.3, "Molière": 61.1}, "nuclear_stopping": {"V on Co": {"energy_in_the_laboratory_eV": 186, "eV_Å²": {"r²SCAN": 266.0, "ZBL": 364.0}}, "Co on V": {"energy_in_the_laboratory_eV": 216, "eV_Å²": {"r²SCAN": 308.0, "ZBL": 422.0}}}}, {"energy_eV": 300, "area_Å²": {"r²SCAN": 1.81, "LDA": 1.8, "PBE0": 1.81, "ωB97M-V": 1.81, "MP2": 1.81, "CCSD(T)": 1.81, "ZBL": 2.26, "Kr–C": 2.33, "Molière": 2.75}, "formulas'_errors_in_%_of_r²SCAN's_area": {"ZBL": 25.0, "Kr–C": 28.9, "Molière": 52.3}, "nuclear_stopping": {"V on Co": {"energy_in_the_laboratory_eV": 559, "eV_Å²": {"r²SCAN": 503.0, "ZBL": 629.0}}, "Co on V": {"energy_in_the_laboratory_eV": 647, "eV_Å²": {"r²SCAN": 582.0, "ZBL": 727.0}}}}, {"energy_eV": 1000, "area_Å²": {"r²SCAN": 0.999, "LDA": 0.996, "PBE0": 0.998, "ωB97M-V": 0.999, "MP2": 1.0, "CCSD(T)": 0.999, "ZBL": 1.12, "Kr–C": 1.16, "Molière": 1.36}, "formulas'_errors_in_%_of_r²SCAN's_area": {"ZBL": 12.2, "Kr–C": 16.0, "Molière": 36.2}, "nuclear_stopping": {"V on Co": {"energy_in_the_laboratory_eV": 1864, "eV_Å²": {"r²SCAN": 926.0, "ZBL": 1040.0}}, "Co on V": {"energy_in_the_laboratory_eV": 2157, "eV_Å²": {"r²SCAN": 1070.0, "ZBL": 1200.0}}}}, {"energy_eV": 3000, "area_Å²": {"r²SCAN": 0.52, "LDA": 0.518, "PBE0": 0.52, "ωB97M-V": 0.52, "MP2": 0.521, "CCSD(T)": 0.52, "ZBL": 0.534, "Kr–C": 0.551, "Molière": 0.609}, "formulas'_errors_in_%_of_r²SCAN's_area": {"ZBL": 2.6, "Kr–C": 6.0, "Molière": 17.2}, "nuclear_stopping": {"V on Co": {"energy_in_the_laboratory_eV": 5593, "eV_Å²": {"r²SCAN": 1450.0, "ZBL": 1480.0}}, "Co on V": {"energy_in_the_laboratory_eV": 6471, "eV_Å²": {"r²SCAN": 1670.0, "ZBL": 1720.0}}}}]}, "electronic_states": {"about": "In r²SCAN. The screening is the energy as a share of the bare nuclei's repulsion. The spin is the excess of electrons with one spin over those with the other, or 2S. Where S² is well over S(S + 1), the determinant mixes several spin states, and its spin needn't be the true ground state's. Other methods' spins are given where their lowest configuration's differs. A dipole is positive if the second atom's end is. The next configuration's energy is over the lowest's, and is given only where one that was run lies within 1 eV. It has to differ in its numbers of σ, π, δ or φ electrons, or of doubly filled orbitals.", "values": [{"distance_Å": 0.2, "screening": 0.255, "electrons": "21 σ, 24 π, 5 δ", "spin": 2, "S²": 2.0, "highest_filled_level_eV": -2.98, "dipole_D": 1.67, "next_configuration_eV": 0.55, "starts_tried": 22}, {"distance_Å": 0.25, "screening": 0.194, "electrons": "22 σ, 24 π, 4 δ", "spin": 0, "S²": 0.58, "highest_filled_level_eV": -4.96, "dipole_D": 0.6, "next_configuration_eV": 0.64, "starts_tried": 10}, {"distance_Å": 0.3, "screening": 0.149, "electrons": "22 σ, 24 π, 4 δ", "spin": 0, "S²": 0.51, "highest_filled_level_eV": -5.48, "dipole_D": 0.41, "next_configuration_eV": 0.81, "starts_tried": 10}, {"distance_Å": 0.35, "screening": 0.117, "electrons": "22 σ, 24 π, 4 δ", "spin": 0, "S²": 0.17, "highest_filled_level_eV": -5.93, "dipole_D": 1.01, "starts_tried": 8}, {"distance_Å": 0.4, "screening": 0.0946, "electrons": "22 σ, 24 π, 4 δ", "spin": 0, "S²": 0.0, "highest_filled_level_eV": -6.08, "dipole_D": -0.07, "starts_tried": 9}, {"distance_Å": 0.45, "screening": 0.0772, "electrons": "23 σ, 23 π, 4 δ", "spin": 2, "S²": 2.02, "highest_filled_level_eV": -4.67, "dipole_D": -2.28, "next_configuration_eV": 0.26, "starts_tried": 17}, {"distance_Å": 0.5, "screening": 0.0602, "electrons": "24 σ, 22 π, 4 δ", "spin": 2, "S²": 2.01, "highest_filled_level_eV": -4.53, "dipole_D": -1.03, "starts_tried": 12}, {"distance_Å": 0.6, "screening": 0.0363, "electrons": "24 σ, 22 π, 4 δ", "spin": 2, "S²": 2.01, "highest_filled_level_eV": -3.98, "dipole_D": -2.23, "starts_tried": 15}, {"distance_Å": 0.7, "screening": 0.0226, "electrons": "24 σ, 22 π, 4 δ", "spin": 2, "S²": 2.02, "highest_filled_level_eV": -4.02, "dipole_D": -2.72, "next_configuration_eV": 0.88, "starts_tried": 17}, {"distance_Å": 0.8, "screening": 0.0146, "electrons": "24 σ, 22 π, 4 δ", "spin": 2, "S²": 2.02, "highest_filled_level_eV": -4.15, "dipole_D": -2.91, "next_configuration_eV": 0.26, "starts_tried": 19}, {"distance_Å": 0.9, "screening": 0.00948, "electrons": "24 σ, 21 π, 5 δ", "spin": 2, "S²": 2.03, "highest_filled_level_eV": -3.16, "dipole_D": -2.63, "next_configuration_eV": 0.42, "starts_tried": 24}, {"distance_Å": 1.0, "screening": 0.00601, "electrons": "24 σ, 21 π, 5 δ", "spin": 2, "S²": 2.03, "highest_filled_level_eV": -3.33, "dipole_D": -2.62, "next_configuration_eV": 0.25, "starts_tried": 21}, {"distance_Å": 1.1, "screening": 0.00362, "electrons": "25 σ, 20 π, 5 δ", "spin": 2, "S²": 2.01, "highest_filled_level_eV": -3.2, "dipole_D": -1.07, "spin_in_other_methods": {"Hartree–Fock": 0}, "next_configuration_eV": 0.01, "starts_tried": 22}, {"distance_Å": 1.2, "screening": 0.00202, "electrons": "25 σ, 20 π, 5 δ", "spin": 2, "S²": 2.01, "highest_filled_level_eV": -3.12, "dipole_D": -1.43, "next_configuration_eV": 0.22, "starts_tried": 33}, {"distance_Å": 1.3, "screening": 0.000998, "electrons": "24 σ, 20 π, 6 δ", "spin": 2, "S²": 2.03, "highest_filled_level_eV": -3.04, "dipole_D": -1.59, "spin_in_other_methods": {"MP2": 0}, "next_configuration_eV": 0.27, "starts_tried": 31}, {"distance_Å": 1.4, "screening": 0.000383, "electrons": "24 σ, 20 π, 6 δ", "spin": 2, "S²": 2.06, "highest_filled_level_eV": -2.95, "dipole_D": -1.67, "spin_in_other_methods": {"MP2": 0}, "next_configuration_eV": 0.33, "starts_tried": 31}, {"distance_Å": 1.5, "screening": 3.11e-05, "electrons": "24 σ, 20 π, 6 δ", "spin": 2, "S²": 2.12, "highest_filled_level_eV": -2.89, "dipole_D": -1.68, "spin_in_other_methods": {"MP2": 0}, "next_configuration_eV": 0.35, "starts_tried": 34}, {"distance_Å": 1.6, "screening": -0.000158, "electrons": "24 σ, 20 π, 6 δ", "spin": 2, "S²": 2.2, "highest_filled_level_eV": -2.85, "dipole_D": -1.69, "next_configuration_eV": 0.32, "starts_tried": 37}, {"distance_Å": 1.8, "screening": -0.00031, "electrons": "25 σ, 20 π, 5 δ", "spin": 2, "S²": 3.1, "highest_filled_level_eV": -3.4, "dipole_D": -1.47, "spin_in_other_methods": {"Hartree–Fock": 0, "MP2": 0}, "next_configuration_eV": 0.19, "starts_tried": 41}]}, "convergence_with_the_basis": [{"distance_Å": 0.35, "r²SCAN_eV": {"double_zeta": 3043.8, "triple_zeta": 2991.5, "quadruple_zeta": 2989.6}, "triple_over_quadruple_in_%": 0.1}, {"distance_Å": 0.7, "r²SCAN_eV": {"double_zeta": 296.6, "triple_zeta": 288.5, "quadruple_zeta": 288.0}, "triple_over_quadruple_in_%": 0.2}, {"distance_Å": 1.1, "r²SCAN_eV": {"double_zeta": 30.27, "triple_zeta": 29.46, "quadruple_zeta": 29.41}, "triple_over_quadruple_in_%": 0.2}, {"distance_Å": 1.4, "r²SCAN_eV": {"double_zeta": 2.526, "triple_zeta": 2.448, "quadruple_zeta": 2.465}, "triple_over_quadruple_in_%": -0.7}], "against_VASP": {"about": "How close VASP's PAW files can come. These are other runs than those above: r²SCAN without spin and with Fermi smearing of 0.3 eV, for the pair and its atoms, so that both codes treat spin and occupations alike. The values are free energies. VASP had its PBE-made files, a cubic box of 11 Å and the stated cutoff. Its error is against PySCF with all electrons, and includes those of its frozen cores, its overlapping spheres, its cutoff and its box, and that of PySCF's basis. The box's reached 3.5% in tests with Cs, at 3 eV. VASP's error is given as a percentage only where the all-electron repulsion is over 3 eV. A null is a run that didn't converge or finish, as VASP's may not where its spheres overlap far.", "values": [{"distance_Å": 0.8, "all_electrons_eV": 158.6, "VASP_eV": {"V and Co at 400 eV": 48.5, "V_pv and Co_pv at 400 eV": 289.1, "V_sv_GW and Co_sv_GW at 900 eV": 271.3}, "error_in_%": {"V and Co at 400 eV": -69.4, "V_pv and Co_pv at 400 eV": 82.3, "V_sv_GW and Co_sv_GW at 900 eV": 71.1}}, {"distance_Å": 0.9, "all_electrons_eV": 89.86, "VASP_eV": {"V and Co at 400 eV": 22.34, "V_pv and Co_pv at 400 eV": 163.6, "V_sv_GW and Co_sv_GW at 900 eV": 140.0}, "error_in_%": {"V and Co at 400 eV": -75.1, "V_pv and Co_pv at 400 eV": 82.1, "V_sv_GW and Co_sv_GW at 900 eV": 55.9}}, {"distance_Å": 1.0, "all_electrons_eV": 49.45, "VASP_eV": {"V and Co at 400 eV": 8.45, "V_pv and Co_pv at 400 eV": 88.63, "V_sv_GW and Co_sv_GW at 900 eV": 69.32}, "error_in_%": {"V and Co at 400 eV": -82.9, "V_pv and Co_pv at 400 eV": 79.2, "V_sv_GW and Co_sv_GW at 900 eV": 40.2}}, {"distance_Å": 1.1, "all_electrons_eV": 25.13, "VASP_eV": {"V and Co at 400 eV": 1.873, "V_pv and Co_pv at 400 eV": 46.29, "V_sv_GW and Co_sv_GW at 900 eV": 32.56}, "error_in_%": {"V and Co at 400 eV": -92.5, "V_pv and Co_pv at 400 eV": 84.2, "V_sv_GW and Co_sv_GW at 900 eV": 29.6}}, {"distance_Å": 1.2, "all_electrons_eV": 10.84, "VASP_eV": {"V and Co at 400 eV": -1.013, "V_pv and Co_pv at 400 eV": 22.94, "V_sv_GW and Co_sv_GW at 900 eV": 13.54}, "error_in_%": {"V and Co at 400 eV": -109.3, "V_pv and Co_pv at 400 eV": 111.6, "V_sv_GW and Co_sv_GW at 900 eV": 24.9}}, {"distance_Å": 1.3, "all_electrons_eV": 2.792, "VASP_eV": {"V and Co at 400 eV": -2.314, "V_pv and Co_pv at 400 eV": 10.01, "V_sv_GW and Co_sv_GW at 900 eV": 3.749}}, {"distance_Å": 1.4, "all_electrons_eV": -1.535, "VASP_eV": {"V and Co at 400 eV": -3.216, "V_pv and Co_pv at 400 eV": 2.787, "V_sv_GW and Co_sv_GW at 900 eV": -1.175}}, {"distance_Å": 1.5, "all_electrons_eV": -3.729, "VASP_eV": {"V and Co at 400 eV": -4.05, "V_pv and Co_pv at 400 eV": -1.204, "V_sv_GW and Co_sv_GW at 900 eV": -3.563}}, {"distance_Å": 1.6, "all_electrons_eV": -4.738, "VASP_eV": {"V and Co at 400 eV": -4.688, "V_pv and Co_pv at 400 eV": -3.329, "V_sv_GW and Co_sv_GW at 900 eV": -4.639}}, {"distance_Å": 1.8, "all_electrons_eV": null, "VASP_eV": {"V and Co at 400 eV": -5.05, "V_pv and Co_pv at 400 eV": -4.7, "V_sv_GW and Co_sv_GW at 900 eV": -5.033}}, {"distance_Å": 2.0, "all_electrons_eV": -4.556, "VASP_eV": {"V and Co at 400 eV": -4.572, "V_pv and Co_pv at 400 eV": -4.441, "V_sv_GW and Co_sv_GW at 900 eV": -4.528}}, {"distance_Å": 2.2, "all_electrons_eV": null, "VASP_eV": {"V and Co at 400 eV": -3.836, "V_pv and Co_pv at 400 eV": -3.78, "V_sv_GW and Co_sv_GW at 900 eV": -3.809}}]}, "notes_on_the_results": {"doubts": ["CCSD(T) isn't given at 1.8 Å, where it probably missed its lowest state.", "CCSD(T) isn't given at 1.2 Å, where its two bases seem to have ended in unlike determinants.", "At 0.35, 1.3, 1.4, 1.6 Å a coupled-cluster amplitude is over 0.25, so one determinant describes the pair poorly, and MP2 and CCSD(T) are less sure there.", "At 1.1, 1.3, 1.4, 1.5, 1.6 Å MP2 is over 1.5 eV and over 10% from CCSD(T), so its second order isn't enough there."]}, "run_times": ["a free atom's levels in PySCF, in r²SCAN and then Hartree–Fock, to choose its frozen core, 2 runs (1 atoms): 5 to 7 s each on 16 vCPUs (AMD EPYC).", "all-electron runs of a free atom in PySCF: a search of its configurations in r²SCAN, and then LDA, PBE0, ωB97M-V, Hartree–Fock, MP2 and CCSD(T), 2 runs (1 atoms): 148 to 179 s each on 16 vCPUs (AMD EPYC).", "all-electron runs of the pair at each distance in PySCF: a search of its configurations in r²SCAN, and then LDA, PBE0, ωB97M-V, Hartree–Fock, MP2 and CCSD(T) (2 atoms): 10,889 s on 32 vCPUs (AMD EPYC).", "a search of the pair's configurations, in all-electron Hartree–Fock in PySCF (2 atoms): 1,718 s on 16 vCPUs (Intel Xeon).", "all-electron runs of a free atom in PySCF, from each high-spin filling of its s and d orbitals: r²SCAN, LDA, PBE0, ωB97M-V, Hartree–Fock, MP2 and CCSD(T), 2 runs (1 atoms): 87 to 153 s each on 16 vCPUs (Intel Xeon).", "all-electron r²SCAN single points without spin in PySCF, of the pair and its atoms (2 atoms): 212 s on 16 vCPUs (AMD EPYC)."]}